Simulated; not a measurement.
{"formula": "Nb2CoIrSn2", "space_group": "Pm", "property": "Mössbauer parameters", "of": {"nucleus": "119Sn"}, "method": {"name": "r²SCAN", "program": "dft", "known_error": "In our tests its isomer shifts missed 27 measured ones by 0.12 mm/s on average, and its splittings were typically a quarter off, and too large for tin(II)."}, "notes": ["The parameters are for atoms at rest. Velocities are for the γ ray of 23.87 keV. The splitting has the sign of eQVzz, for the excited level's tabulated quadrupole moment Q of −132 mb (Stone, IAEA, INDC(NDS)-0833, 2021). A site's number counts its element's sites in the structure's order.", "The isomer shift is against CaSnO₃ or SnO₂, from the density at the nucleus by a straight line that is fitted to the measured shifts of 27 sites. How well it ranks similar crystals hasn't been tested.", "Spin–orbit coupling is left out, which can move the gradients at and beside Ir and Sn. In our tests it moved some heavy elements' by next to nothing, and Bi's in Bi₂Se₃ by over half.", "Where the asymmetry is near 1, the signs and Vzz's axis say little.", "The remaining notes are on the crystal's structure and ground state.", "r²SCAN puts the magnetic metals Cr, Fe and Co too low in energy beside many of their compounds, so one that has been made can seem unstable, most of all where that element is among its competing phases.", "In an intermetallic compound, boride, carbide or silicide of a transition metal, the gap in r²SCAN can be too wide as well as too narrow."], "structure": {"cell": {"a": 7.45, "b": 4.292, "c": 14.236, "beta": 99.85}, "sites": [["Nb", "1a", 0, 0, 0], ["Nb", "1a", 0.2431, 0, 0.7512], ["Nb", "1a", 0.4915, 0, 0.5023], ["Nb", "1a", 0.7454, 0, 0.2426], ["Nb", "1b", 0.0027, 0.5, 0.503], ["Nb", "1b", 0.2442, 0.5, 0.243], ["Nb", "1b", 0.499, 0.5, 0.0032], ["Nb", "1b", 0.7554, 0.5, 0.7545], ["Co", "1a", 0.1848, 0, 0.5648], ["Co", "1a", 0.6858, 0, 0.0622], ["Co", "1a", 0.939, 0, 0.8156], ["Co", "1b", 0.1853, 0.5, 0.0608], ["Ir", "1a", 0.4317, 0, 0.3089], ["Ir", "1b", 0.4359, 0.5, 0.815], ["Ir", "1b", 0.6857, 0.5, 0.5658], ["Ir", "1b", 0.9347, 0.5, 0.3092], ["Sn", "1a", 0.1228, 0, 0.3807], ["Sn", "1a", 0.3697, 0, 0.1172], ["Sn", "1a", 0.6352, 0, 0.8799], ["Sn", "1a", 0.8835, 0, 0.6308], ["Sn", "1b", 0.1163, 0.5, 0.8782], ["Sn", "1b", 0.3624, 0.5, 0.6245], ["Sn", "1b", 0.6225, 0.5, 0.3754], ["Sn", "1b", 0.8713, 0.5, 0.1167]], "relaxed_in": "r²SCAN", "starting_structure": "a calculated one from the Open Quantum Materials Database"}, "values": {"sites": {"Sn1": {"isomer_shift_mm_per_s": 1.39, "quadrupole_splitting_mm_per_s": -0.02, "Vzz_1e21_V_per_m2": 0.2, "asymmetry": 0.49, "Vzz_axis": "at 47° to its shortest bond (to Co)"}, "Sn2": {"isomer_shift_mm_per_s": 1.43, "quadrupole_splitting_mm_per_s": 0.06, "Vzz_1e21_V_per_m2": -0.68, "asymmetry": 0.91, "Vzz_axis": "along b"}, "Sn3": {"isomer_shift_mm_per_s": 1.42, "quadrupole_splitting_mm_per_s": 0.17, "Vzz_1e21_V_per_m2": -1.97, "asymmetry": 0.5, "Vzz_axis": "at 16° to its shortest bond (to Co)"}, "Sn4": {"isomer_shift_mm_per_s": 1.41, "quadrupole_splitting_mm_per_s": 0.07, "Vzz_1e21_V_per_m2": -0.8, "asymmetry": 0.91, "Vzz_axis": "towards a neighbouring Co"}, "Sn5": {"isomer_shift_mm_per_s": 1.43, "quadrupole_splitting_mm_per_s": 0.14, "Vzz_1e21_V_per_m2": -1.55, "asymmetry": 0.87, "Vzz_axis": "towards a neighbouring Co"}, "Sn6": {"isomer_shift_mm_per_s": 1.41, "quadrupole_splitting_mm_per_s": 0.08, "Vzz_1e21_V_per_m2": -0.85, "asymmetry": 0.78, "Vzz_axis": "along b"}, "Sn7": {"isomer_shift_mm_per_s": 1.37, "quadrupole_splitting_mm_per_s": -0.07, "Vzz_1e21_V_per_m2": 0.83, "asymmetry": 0.27, "Vzz_axis": "towards a neighbouring Ir"}, "Sn8": {"isomer_shift_mm_per_s": 1.43, "quadrupole_splitting_mm_per_s": -0.13, "Vzz_1e21_V_per_m2": 1.58, "asymmetry": 0.29, "Vzz_axis": "towards a neighbouring Ir"}}, "mean_isomer_shift_mm_per_s": 1.41}, "ground_state": {"method": "r²SCAN", "program": "dft", "energy_above_hull_meV_per_atom": 20, "magnetic_order": "none"}, "notes_on_the_results": {"notes": ["By Löwdin's projections, Sn3's valence shell holds 1.32 s and 3.04 p electrons, of which the p orbital along the axis of Vzz holds 1.03 electrons, and the two across it 1.01 each on average; Sn5's valence shell holds 1.31 s and 3.07 p electrons, of which the p orbital along the axis of Vzz holds 1.03 electrons, and the two across it 1.02 each on average; Sn8's valence shell holds 1.31 s and 3.08 p electrons, of which the p orbital along the axis of Vzz holds 1.01 electrons, and the two across it 1.04 each on average. These counts move charge from anions to cations, so they compare only between sites with like neighbours, and to about 0.03 electron. In our tests an imbalance of under 0.2 electron followed the gradient poorly. In a few test crystals an s electron was worth about +3.6 mm/s of shift, and a p electron −0.4."]}, "run_times": {"this_property": ["r²SCAN single point with electric field gradients (24 atoms, 100 k-points): 53 s on 16 vCPUs (AMD EPYC).", "r²SCAN single point (24 atoms, 100 k-points): 69 s on 16 vCPUs (AMD EPYC).", "Together these used 33 vCPU-minutes."]}}